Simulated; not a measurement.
{"formula": "Ba2Fe2OS2F2", "space_group": "I4/mmm", "property": "band gap", "method": {"name": "HSE06, without phonons or spin–orbit coupling", "program": "dft", "known_error": "In our tests on 44 magnetic insulators of 3d metals, HSE06 missed the measured gap, mostly an edge of absorption, by 0.7 eV on average, and was usually too wide."}, "notes": ["Whether the gap is direct is judged in the zone of the magnetic cell, which is 4 times as large as the crystal's primitive cell and folds its bands.", "Excitations within a partly filled d shell can absorb light far below this gap.", "The remaining notes are on the crystal's structure and ground state.", "r²SCAN can choose the wrong magnetic order, or give one to a crystal that really has none.", "r²SCAN puts the magnetic metals Cr, Fe and Co too low in energy beside many of their compounds, so this crystal's energy above the hull may be too high."], "values": {"band_gap_eV": 3.18, "gap_type": "indirect, but nearly direct", "least_direct_gap_eV": 3.2}, "structure": {"cell": {"a": 4.106, "c": 19.222}, "sites": [["Ba", "4e", 0, 0, 0.1659], ["Fe", "4c", 0, 0.5, 0], ["O", "2a", 0, 0, 0], ["S", "4e", 0, 0, 0.4147], ["F", "4d", 0, 0.5, 0.25]], "relaxed_in": "r²SCAN", "starting_structure": "a measured one from the Crystallography Open Database"}, "ground_state": {"method": "r²SCAN", "program": "dft", "energy_above_hull_meV_per_atom": 39, "band_gap_eV": 0.73, "magnetic_order": "antiferromagnetic"}, "run_times": {"this_property": ["HSE06 single point with band energies (36 atoms, 12 k-points, bands at 5 k-points, spin-polarised): 80 s on 32 vCPUs (AMD EPYC)."]}}